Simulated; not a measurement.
{"title": "On GaF₃(01-12) at its fivefold site, one Ga atom takes 3 CH₃ in exchange for the surface's halide", "sort": "ligand exchange", "process": "A model of a step in thermal atomic layer etching. Materials and reagents are varied systematically, so this pair needn't be a known or workable etch.", "surface": "GaF₃(01-12) at its fivefold site. The reacting atom is one of the top Ga atoms, chosen for its low coordination. It starts with 5 F as neighbours, of which no F is terminal.", "notation": "Each energy is that of its equation's right side less the left, so it's negative where energy is released. What isn't in square brackets is a gas.", "series": [{"series": "On fluorides and fluorinated surfaces, a metal atom takes 3 CH₃ in exchange for the surface's halide", "what_changes": "the surface", "here": "GaF₃(01-12) at its fivefold site"}, {"series": "On surfaces of GaF₃, a metal atom takes 3 CH₃ in exchange for the surface's halide", "what_changes": "the face or the site", "here": "GaF₃(01-12) at its fivefold site"}, {"series": "On the fivefold site of the (01-12) face of a trifluoride of corner-sharing octahedra, a metal atom takes 3 CH₃ in exchange for the surface's halide", "what_changes": "the compound", "here": "GaF₃"}, {"series": "On GaF₃(01-12) at its fivefold site, one Ga atom takes 3 of an anionic ligand in exchange for the surface's halide", "what_changes": "the ligand", "here": "CH₃"}, {"series": "On GaF₃(01-12) at its fivefold site, one Ga atom takes one CH₃ after another", "what_changes": "their number", "here": 3}, {"series": "On fluorides and fluorinated surfaces, a metal atom takes as many CH₃ as its valence", "what_changes": "the surface", "here": "GaF₃(01-12) at its fivefold site"}], "method": {"slab": "The slab was cut from the crystal, at r²SCAN+rVV10's lattice, as a stoichiometric and nonpolar one whose ending the learned potential PET-MAD chose. Both its sides were relaxed in r²SCAN+rVV10 before its lowest atoms were held. For this record DFT relaxed all but the 56 held atoms of the slab's 192 (Ga₄₈F₁₄₄), in a periodic cell of 14.21 by 14.21 Å at 86° (2.01 nm²) that is 30 Å high.", "dft": "Plane-wave PAW DFT in our DFT code, with a cutoff of 570 eV (around which the plane waves fade out), the Γ point alone, Gaussian smearing of 0.02 eV and a dipole correction. Each gas is one molecule in a box, at the same cutoff. Structures were converged on r²SCAN+rVV10's own forces, to 0.03 eV/Å unless a doubt says otherwise, by our optimiser, in which a learned potential only chooses the next point. Each energy is then a single point with a search for lower electronic states, magnetic ones included. The values in HSE06-D3(BJ), rev-vdW-DF2, RPBE and ωB97M-V are such single points on r²SCAN+rVV10's structures, and not those methods' own minima or saddles. RPBE has no dispersion term, so can put a state that dispersion binds, as it does a large adsorbed molecule, far too high.", "search": "Each changed surface was searched with the potential PET-MAD-S 1.6, learned from r²SCAN without spin, with D3(BJ) added, in 432 to 528 relaxations from random starts, short hot dynamics, ligands placed anew and hops of anions. Only forms in which every ligand is whole and bonded to the reacting atom, and no other metal atom has moved by over 1.6 Å, were counted. Those counts include a deeper search, from new starts and with more moves of anions, for the surface with 2 CH₃ on its Ga atom and 2 F fewer, the surface with 3 CH₃ on its Ga atom and 3 F fewer and the surface without its Ga atom and 3 F. The vacancy was also searched without the limit on moves. More starts were then made from these states' forms and their relatives' (with other ligands, or more or fewer, on this slab or a like one), and most were first relaxed and ranked with a second learned potential. Such a start led DFT to the given form of [the surface with 2 CH₃ on its Ga atom and 2 F fewer], [the surface with 3 CH₃ on its Ga atom and 3 F fewer] and [the surface without its Ga atom and 3 F, with its other metal atoms free to change sites]. This record's counts and times leave out that ranking, and the starts that weren't kept. Molecules' shapes and spins were searched with the learned potential OrbMol-v2. DFT relaxed the lowest one or few of each, and its own lowest is given. A lower form may exist.", "crystal": "The bulk crystal is GaF₃ in the space group R-3c, relaxed in r²SCAN+rVV10, with a 5×5×5 mesh of k-points."}, "known_errors": ["This sort missed our check against the temperatures at which chlorosilanes and TiCl₄ begin to etch fluoride powders, which tests only an order. Over 17 cases, the energy of an atom's whole removal from one flat face in r²SCAN+rVV10 put 28 of 38 like pairs (74%) in the measured order, where the mark was 75% and chance gives 50%. Those cases rest on seven slabs, and no other ligand or sort of surface was tested.", "A search with twice the effort and another seed led DFT to a form of one of the changed surfaces over 0.1 eV lower in 11 of 46 repeated cases (by up to 1.33 eV). Those repeats were made without any deeper search. On halides, slabs with 1.5 to 2.1 times the atoms changed 12 cases' energies by 0.076 eV on average (2.1% of their mean size), and by at most 0.22. VASP, on the same structures and where it found the same total moments, changed 26 cases' energies by 0.035 eV on average (1.3% of their mean size), and by at most 0.18. A finer k-mesh changed 24 cases' energies by 0.007 eV on average (0.2% of their mean size), and by at most 0.08.", "With two or more ligands on the atom, one search alone can miss a far lower form. ", "Molecules and crystals passed our check of the changes between like cases, against measured or tabulated enthalpies, which include the vibrations that these energies lack. r²SCAN+rVV10's mean errors, with their shares of the enthalpies' mean size, were 0.17 eV (5%) for 19 sublimations of halides, 0.10 eV (9%) for 13 gaseous dimers and adducts, 0.31 eV (33%) for 9 gas reactions that each exchange two to four F for Cl (half of it from InF₃ alone) and 0.33 eV (35%) for 4 reactions that form gaseous acetylacetonates. In the first two groups its values mostly lie above the enthalpies. On r²SCAN+rVV10's structures the four shares were 4, 8, 50 and 52% in HSE06-D3(BJ); 11, 10, 39 and 46% in rev-vdW-DF2; 43, 42, 41 and 53% in RPBE; 4, 5, 35 and 24% in ωB97M-V.", "Energies are electronic ones, extrapolated to no smearing, with no zero-point, thermal or entropy terms and no spin–orbit coupling. They hold for this slab and coverage, and the slab's size wasn't varied for this case.", "These are differences between minima. No barrier was calculated, nor any decomposition of the ligands, and each gas is the one written molecule, though some would condense or form larger ones."], "values": [{"quantity": "energy to take up the last ligand from its acid", "definition": "[the surface with 2 CH₃ on its Ga atom and 2 F fewer] + CH₄ → [the surface with 3 CH₃ on its Ga atom and 3 F fewer] + HF", "eV": {"r²SCAN+rVV10": 1.92, "HSE06-D3(BJ)": 1.68, "rev-vdW-DF2": 1.6, "RPBE": 1.54, "ωB97M-V": 1.84}, "agreement": "The 4 methods with dispersion agree on the sign, and span 0.32 eV, or 17% of r²SCAN+rVV10's value. RPBE, without dispersion, has the same sign as r²SCAN+rVV10."}, {"quantity": "energy for the atom to leave with its ligands", "definition": "[the surface with 3 CH₃ on its Ga atom and 3 F fewer] → [the surface without its Ga atom and 3 F] + Ga(CH₃)₃", "eV": {"r²SCAN+rVV10": 2.65, "HSE06-D3(BJ)": 2.16, "rev-vdW-DF2": 2.03, "ωB97M-V": 2.47}}, {"quantity": "energy for the atom to leave as its plain halide", "definition": "[the starting surface] → [the surface without its Ga atom and 3 F] + GaF₃", "eV": {"r²SCAN+rVV10": 4.76, "HSE06-D3(BJ)": 4.23, "rev-vdW-DF2": 3.73, "RPBE": 2.28, "ωB97M-V": 4.55}, "agreement": "The 4 methods with dispersion agree on the sign, and span 1.03 eV, or 22% of r²SCAN+rVV10's value. RPBE, without dispersion, has the same sign as r²SCAN+rVV10."}, {"quantity": "energy of the whole removal from this site", "definition": "[the starting surface] + 3 CH₄ → [the surface without its Ga atom and 3 F] + Ga(CH₃)₃ + 3 HF", "eV": {"r²SCAN+rVV10": 7.79, "HSE06-D3(BJ)": 6.92, "rev-vdW-DF2": 6.57, "RPBE": 5.15, "ωB97M-V": 7.36}, "agreement": "The 4 methods with dispersion agree on the sign, and span 1.22 eV, or 16% of r²SCAN+rVV10's value. RPBE, without dispersion, has the same sign as r²SCAN+rVV10."}, {"quantity": "energy of the vacancy's healing", "definition": "[the surface without its Ga atom and 3 F] → [the surface without its Ga atom and 3 F, with its other metal atoms free to change sites]", "eV": {"r²SCAN+rVV10": -1.06, "HSE06-D3(BJ)": -1.05, "rev-vdW-DF2": -1.06, "RPBE": -1.36, "ωB97M-V": -1.1}, "agreement": "The 4 methods with dispersion agree on the sign, and span 0.05 eV, or 5% of r²SCAN+rVV10's value. RPBE, without dispersion, has the same sign as r²SCAN+rVV10."}, {"quantity": "energy of the whole removal from the bulk crystal", "definition": "[one Ga atom's share of the bulk crystal] + 3 CH₄ → Ga(CH₃)₃ + 3 HF", "eV": {"r²SCAN+rVV10": 5.96, "HSE06-D3(BJ)": 5.22, "rev-vdW-DF2": 5.06, "RPBE": 4.01, "ωB97M-V": 5.56}, "agreement": "The 4 methods with dispersion agree on the sign, and span 0.90 eV, or 15% of r²SCAN+rVV10's value. RPBE, without dispersion, has the same sign as r²SCAN+rVV10."}, {"quantity": "dimerisation energy of the product", "definition": "2 Ga(CH₃)₃ → (Ga(CH₃)₃)₂", "eV": {"r²SCAN+rVV10": -0.46, "HSE06-D3(BJ)": -0.32, "rev-vdW-DF2": -0.25, "RPBE": 0.3, "ωB97M-V": -0.3}, "agreement": "The 4 methods with dispersion agree on the sign, and span 0.21 eV, or 46% of r²SCAN+rVV10's value. RPBE, without dispersion, has the opposite sign to r²SCAN+rVV10."}, {"quantity": "energy to take up the last ligand from another reagent", "definition": "[the surface with 2 CH₃ on its Ga atom and 2 F fewer] + Al(CH₃)₃ → [the surface with 3 CH₃ on its Ga atom and 3 F fewer] + AlF(CH₃)₂", "eV": {"r²SCAN+rVV10": -0.25, "HSE06-D3(BJ)": -0.36, "rev-vdW-DF2": -0.5, "ωB97M-V": -0.27}}, {"quantity": "energy of the whole removal from this site by that reagent", "definition": "[the starting surface] + 3 Al(CH₃)₃ → [the surface without its Ga atom and 3 F] + Ga(CH₃)₃ + 3 AlF(CH₃)₂", "eV": {"r²SCAN+rVV10": 1.28, "HSE06-D3(BJ)": 0.81, "rev-vdW-DF2": 0.27, "RPBE": -1.03, "ωB97M-V": 1.01}, "agreement": "The 4 methods with dispersion agree on the sign, and span 1.01 eV, or 79% of r²SCAN+rVV10's value. RPBE, without dispersion, has the opposite sign to r²SCAN+rVV10."}], "notes": ["In the search for the surface with 2 CH₃ on its Ga atom and 2 F fewer, the learned potential met a form 2.10 eV below the given one, in which a ligand broke up or bonded to another atom than a metal's, and which DFT didn't calculate (DFT met a form 0.50 eV lower in which a ligand was no longer bonded to the reacting atom). That form was passed over, so the state may be metastable.", "With 2 CH₃, a ligand is mainly bonded to a neighbouring Ga atom.", "In the search for the surface with 3 CH₃ on its Ga atom and 3 F fewer, the learned potential met a form 2.78 eV below the given one, in which a ligand broke up or bonded to another atom than a metal's, and which DFT didn't calculate (DFT met a form 0.31 eV lower in which a ligand was no longer bonded to the reacting atom). That form was passed over, so the state may be metastable.", "With 3 CH₃, a ligand is mainly bonded to a neighbouring Ga atom.", "The energies of leaving and removal are to the vacancy at the atom's own site. Adding the energy of healing gives them once its neighbours have moved."], "states": {"about": "All of these are r²SCAN+rVV10's, unless a key names another method. An atom's number is its place in the cell, and a bonded neighbour is any atom within about 1.3 times the sum of the covalent radii. A slab's gap and edges are those of the whole thin slab at its k-points, surface states and underside included, so they aren't the material's own. Where a molecule has no bound empty level, its LUMO is a state of its box. The dipole is the whole cell's, and is positive where its positive end is on top. Numbers differ from state to state. Positions are those of the reacting atom, its ligands and their bonded neighbours, or of the atoms around a vacancy, with the vacuum along +z.", "each": [{"state": "the starting surface", "formula": "Ga₄₈F₁₄₄", "bonded_neighbours_Å": {"Ga44": "F173 1.83, F96 1.84, F172 1.84, F171 1.85, F175 1.85"}, "bonds_that_tie_it_to_the_surface_Å": {"Ga44": [1.83, 1.84, 1.84, 1.85, 1.85]}, "bader_charges_e": {"Ga44": 2.23}, "gap_eV": {"r²SCAN+rVV10": 4.49, "HSE06-D3(BJ)": 6.03}, "band_edges_from_the_vacuum_eV": {"r²SCAN+rVV10": {"highest_filled": -10.25, "lowest_empty": -5.76}, "HSE06-D3(BJ)": {"highest_filled": -11.43, "lowest_empty": -5.4}}, "dipole_e_Å": 0.0, "positions_Å": "Ga44 1.17 7.77 14.68; F96 -0.48 7.32 15.37; F171 2.97 8.10 14.45; F172 1.01 9.45 15.44; F173 0.60 8.18 12.99; F175 1.55 5.98 14.48"}, {"state": "the surface with 2 CH₃ on its Ga atom and 2 F fewer", "formula": "Ga₄₈C₂H₆F₁₄₂", "other_starts_relaxed_by_dft_lie_higher_by_eV": [0.31, 0.5, 0.57, 0.59, 0.7, 0.8], "bonded_neighbours_Å": {"Ga44": "F96 1.93, F171 1.96, F174 2.00, F172 2.02, C191 1.95"}, "bonds_that_tie_it_to_the_surface_Å": {"Ga44": [1.93, 1.96, 2.0, 2.02]}, "ligands'_bonds_to_metal_atoms_Å": ["CH₃: C191–Ga44 1.95", "CH₃: C195–Ga44 2.60, C195–Ga46 1.89"], "rise_from_its_starting_place_Å": 0.6, "bader_charges_e": {"Ga44": 1.85, "C191": -0.37, "C195": -0.42, "sum over the ligands": -0.54}, "gap_eV": {"r²SCAN+rVV10": 3.36, "HSE06-D3(BJ)": 4.33}, "dipole_e_Å": 0.72}, {"state": "the surface with 3 CH₃ on its Ga atom and 3 F fewer", "formula": "Ga₄₈C₃H₉F₁₄₁", "other_starts_relaxed_by_dft_lie_higher_by_eV": [0.59], "bonded_neighbours_Å": {"Ga44": "C190 1.93, C198 2.15, F173 1.94, F170 1.95, H201 1.99"}, "bonds_that_tie_it_to_the_surface_Å": {"Ga44": [1.94, 1.95]}, "ligands'_bonds_to_metal_atoms_Å": ["CH₃: C190–Ga44 1.93", "CH₃: C194–Ga44 2.58, C194–Ga46 1.89", "CH₃: C198–Ga15 1.98, C198–Ga44 2.15"], "rise_from_its_starting_place_Å": 1.33, "bader_charges_e": {"Ga44": 1.69, "C190": -0.39, "C194": -0.43, "C198": -0.58, "sum over the ligands": -0.8}, "gap_eV": {"r²SCAN+rVV10": 4.14, "HSE06-D3(BJ)": 5.09}, "band_edges_from_the_vacuum_eV": {"r²SCAN+rVV10": {"highest_filled": -8.81, "lowest_empty": -4.67}, "HSE06-D3(BJ)": {"highest_filled": -9.39, "lowest_empty": -4.29}}, "dipole_e_Å": 1.26, "positions_Å": "Ga15 -2.75 7.70 15.00; Ga44 1.11 7.57 16.01; Ga46 5.08 7.69 14.81; F170 0.95 9.44 15.48; F173 1.28 6.09 14.77; C190 1.97 7.34 17.72; H191 2.85 6.71 17.59; H192 2.26 8.31 18.13; H193 1.28 6.83 18.40; C194 3.28 8.25 14.78; H195 3.08 8.67 15.76; H196 2.72 7.37 14.49; H197 3.12 9.02 14.03; C198 -1.03 7.51 15.97; H199 -1.01 6.53 16.43; H200 -1.00 8.37 16.64; H201 -0.58 7.63 14.97"}, {"state": "CH₄", "formula": "CH₄", "bonded_neighbours_Å": {"H1": "C2 1.09"}, "bader_charges_e": {"H1": -0.01, "C2": 0.02}}, {"state": "HF", "formula": "HF", "bonded_neighbours_Å": {"H1": "F2 0.92"}, "bader_charges_e": {"H1": 0.72, "F2": -0.72}}, {"state": "the surface without its Ga atom and 3 F", "formula": "Ga₄₇F₁₄₁", "other_starts_relaxed_by_dft_lie_higher_by_eV": [0.08, 0.1, 0.12, 0.19], "bonded_neighbours_Å": {"F170": "Ga40 1.77", "F172": "Ga44 1.72", "F95": "Ga15 1.73", "Ga47": "F180 1.72, F158 1.84, F173 1.89, F166 1.92, F76 1.93", "Ga44": "F172 1.72, F168 1.85, F169 1.89, F98 1.91, F171 1.92", "Ga45": "F179 1.72, F140 1.83, F127 1.86, F148 1.94, F167 1.97", "Ga31": "F174 1.86, F138 1.87, F141 1.90, F139 1.91, F137 1.92, F140 1.94"}, "gap_eV": {"r²SCAN+rVV10": 4.33, "HSE06-D3(BJ)": 5.87}, "dipole_e_Å": 0.64, "positions_Å": "Ga31 8.52 7.81 14.83; Ga44 1.09 4.17 14.93; Ga45 5.00 7.67 15.12; Ga47 1.45 11.27 14.92; F95 12.64 7.85 16.36; F170 0.66 8.26 12.97; F172 1.39 5.84 15.25"}, {"state": "Ga(CH₃)₃", "formula": "GaC₃H₉", "bonded_neighbours_Å": {"Ga1": "C2 1.96, C10 1.96, C6 1.96"}, "bader_charges_e": {"Ga1": 1.31, "C2": -0.41, "C6": -0.41, "C10": -0.41}, "homo_lumo_gap_eV": {"r²SCAN+rVV10": 5.42, "HSE06-D3(BJ)": 6.16}, "positions_Å": "Ga1 8.74 8.61 8.42; C2 7.16 9.17 7.39; H3 6.91 10.22 7.52; H4 7.32 8.97 6.33; H5 6.30 8.57 7.69; C6 9.43 6.78 8.24; H7 9.49 6.30 9.21; H8 8.82 6.16 7.58; H9 10.44 6.81 7.84; C10 9.66 9.84 9.65; H11 10.71 9.93 9.37; H12 9.22 10.83 9.66; H13 9.63 9.44 10.66"}, {"state": "GaF₃", "formula": "GaF₃", "bonded_neighbours_Å": {"Ga1": "F4 1.72, F2 1.72, F3 1.72"}, "bader_charges_e": {"Ga1": 2.07, "F4": -0.69}}, {"state": "the surface without its Ga atom and 3 F, with its other metal atoms free to change sites", "formula": "Ga₄₇F₁₄₁", "other_starts_relaxed_by_dft_lie_higher_by_eV": [0.74, 0.94, 0.95, 1.15, 1.26], "bonded_neighbours_Å": {"F172": "Ga45 1.95, Ga44 1.96", "Ga45": "F95 1.85, F170 1.86, F169 1.90, F172 1.95, F97 1.98, F96 1.99", "F169": "Ga45 1.90, Ga47 1.97", "F170": "Ga45 1.86, Ga40 1.89", "F95": "Ga45 1.85, Ga15 1.92", "Ga15": "F174 1.71, F179 1.89, F99 1.90, F177 1.91, F95 1.92", "Ga31": "F139 1.72, F138 1.84, F137 1.90, F166 1.91, F127 2.01", "Ga16": "F102 1.85, F101 1.87, F100 1.89, F177 1.90, F99 1.91, F98 1.93"}, "gap_eV": {"r²SCAN+rVV10": 4.44, "HSE06-D3(BJ)": 5.98}, "dipole_e_Å": 0.3}, {"state": "(Ga(CH₃)₃)₂", "formula": "Ga₂C₆H₁₈", "bonded_neighbours_Å": {"Ga1": "C6 1.96, C10 1.96, C19 2.19, C2 2.20", "Ga14": "C23 1.96, C15 1.96, C2 2.19, C19 2.20"}, "bader_charges_e": {"Ga1": 1.32, "Ga14": 1.32, "C23": -0.39}}, {"state": "Al(CH₃)₃", "formula": "AlC₃H₉", "bonded_neighbours_Å": {"Al1": "C2 1.95, C10 1.95, C6 1.95"}, "bader_charges_e": {"Al1": 2.35, "C10": -0.75}}, {"state": "AlF(CH₃)₂", "formula": "AlC₂H₆F", "bonded_neighbours_Å": {"Al1": "F2 1.66, C3 1.94, C7 1.94"}, "bader_charges_e": {"Al1": 2.41, "F2": -0.89, "C7": -0.77}}]}, "run_times": ["r²SCAN+rVV10 relaxation in our DFT code, with the learned potential PET-MAD choosing the steps, 28 runs (188 to 201 atoms): 59 to 1,379 s each on 16 vCPUs (AMD EPYC, AMD EPYC 9755, Intel Xeon, Intel Xeon Platinum 8488C).", "r²SCAN+rVV10 single point in our DFT code, with a search for lower electronic states, 28 runs (188 to 201 atoms): 98 to 521 s each on 16 vCPUs (AMD EPYC, AMD EPYC 9755, Intel Xeon).", "search for low forms with the learned potential PET-MAD and D3(BJ), 9 runs (188 to 201 atoms): 1,889 to 6,730 s each on 16 vCPUs (AMD EPYC, Intel Xeon).", "search for low forms with the learned potential PET-MAD and D3(BJ) (192 atoms): 2,441 s on 32 vCPUs (Intel Xeon).", "rev-vdW-DF2 single point in our DFT code, with a search for lower electronic states, 5 runs (188 to 201 atoms): 71 to 244 s each on 16 vCPUs (AMD EPYC, AMD EPYC 9755).", "RPBE single point in our DFT code, with a search for lower electronic states, 5 runs (188 to 201 atoms): 50 to 331 s each on 16 vCPUs (AMD EPYC, AMD EPYC 9755).", "HSE06-D3(BJ) single point in our DFT code, with a search for lower electronic states, 2 runs (188 to 192 atoms): 20 to 21 s each on one H200.", "ωB97M-V single point in our DFT code, with a search for lower electronic states (192 atoms): 58 s on one H200.", "HSE06-D3(BJ) single point in our DFT code, with a search for lower electronic states, 3 runs (188 to 201 atoms): 21 to 25 s each on one H100.", "ωB97M-V single point in our DFT code, with a search for lower electronic states, 4 runs (188 to 201 atoms): 59 to 70 s each on one H100.", "search for a molecule's low forms with the learned potential OrbMol-v2, 7 runs (2 to 25 atoms): 12 to 87 s each on 8 vCPUs (AMD EPYC).", "r²SCAN+rVV10 relaxation of a molecule in our DFT code, with the learned potential OrbMol-v2 choosing the steps, 7 runs (2 to 26 atoms): 12 to 130 s each on 16 vCPUs (AMD EPYC).", "r²SCAN+rVV10 single point of a molecule in our DFT code, with a search for lower electronic states, 6 runs (2 to 13 atoms): 29 to 50 s each on 8 vCPUs (AMD EPYC).", "rev-vdW-DF2 single point of a molecule in our DFT code, with a search for lower electronic states, 6 runs (2 to 13 atoms): 18 to 33 s each on 8 vCPUs (AMD EPYC).", "RPBE single point of a molecule in our DFT code, with a search for lower electronic states, 6 runs (2 to 13 atoms): 9 to 19 s each on 8 vCPUs (AMD EPYC).", "HSE06-D3(BJ) single point of a molecule in our DFT code, with a search for lower electronic states, 5 runs (2 to 13 atoms): 19 to 41 s each on 8 vCPUs (AMD EPYC).", "ωB97M-V single point of a molecule in our DFT code, with a search for lower electronic states, 3 runs (2 to 5 atoms): 61 to 72 s each on 8 vCPUs (AMD EPYC).", "HSE06-D3(BJ) single point of a molecule in our DFT code, with a search for lower electronic states, 2 runs (13 to 26 atoms): 10 to 14 s each on one H200.", "ωB97M-V single point of a molecule in our DFT code, with a search for lower electronic states, 4 runs (10 to 26 atoms): 19 s each on one H200.", "r²SCAN+rVV10 single point of a molecule in our DFT code, with a search for lower electronic states (26 atoms): 44 s on 16 vCPUs (AMD EPYC).", "rev-vdW-DF2 single point of a molecule in our DFT code, with a search for lower electronic states (26 atoms): 25 s on 16 vCPUs (AMD EPYC).", "RPBE single point of a molecule in our DFT code, with a search for lower electronic states (26 atoms): 14 s on 16 vCPUs (AMD EPYC).", "a run of our DFT code that needed more memory, 2 runs (10 to 13 atoms): 31 to 49 s each on 8 vCPUs (AMD EPYC).", "r²SCAN+rVV10 single point of the bulk crystal in our DFT code, with a search for lower electronic states (8 atoms): 5 s on 16 vCPUs (AMD EPYC).", "rev-vdW-DF2 single point of the bulk crystal in our DFT code, with a search for lower electronic states (8 atoms): 5 s on 16 vCPUs (AMD EPYC).", "RPBE single point of the bulk crystal in our DFT code, with a search for lower electronic states (8 atoms): 4 s on 16 vCPUs (AMD EPYC).", "HSE06-D3(BJ) single point of the bulk crystal in our DFT code, with a search for lower electronic states (8 atoms): 56 s on 16 vCPUs (AMD EPYC).", "ωB97M-V single point of the bulk crystal in our DFT code, with a search for lower electronic states (8 atoms): 18 s on one H200."]}